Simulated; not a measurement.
{"material": "amorphous Al₀.₆Pr₀.₄O₁.₅ on 4H-SiC", "family": "amorphous insulators on GaN and silicon carbide", "design": {"channel": "4H-SiC", "host": "Al", "guest": "Pr", "share": 0.4, "nitrogen": 0}, "what": "one periodic stack of amorphous Al₀.₆Pr₀.₄O₁.₅ and 4H-SiC(0001), with two interfaces", "formula": "Al24Pr16C120H24O72Si120", "method": "Quenched from the melt with the learned potential PET-MAD, and partly relaxed in r²SCAN (our DFT code) with the channel's inner planes held. The barriers use this stack's line-up, HSE06 edges for the channel, and dielectric-dependent PBE0 edges for the vibrating glass. The channel is two mirrored halves, whose backs are capped with hydrogen and face each other across a gap.", "check_against_measurements": {"summary": "Barriers for holes were compared with 18 photoemission values from three groups, mostly of simple oxides on GaN. A change of insulator within one group's values was 0.63 eV off, against 1.03 eV for predicting no change, but among the metal oxides alone it was hardly better than predicting no change. Barriers for electrons failed the same check (1.6 eV off, no better than no change), and oxynitrides, the interface's own dipole and the other properties are unchecked.", "properties": {"barrier for holes": {"bar": "missed, with an error in a change of 0.63 eV, where 0.5 was allowed and predicting no change gives 1.03", "least_change_taken_as_resolved": "0.65 eV"}}, "failed": {"barrier for electrons": "an error in a change of 1.63 eV, against a bar of 0.50 and 1.60 for predicting no change"}}, "known_limit": "Against 12 measured cases on GaN and SiC, ten of this method's conduction edges were within about 0.8 eV, as often high as low. MgO's was about 3 eV too low, and that of an oxide of Al and Ti 1.5 eV too high. So a change in the barrier for electrons between insulators was no better than predicting none. Where our DFT code holds a lanthanide's 4f shell in the core, it uses pslibrary's PAW files with an added f projector. That projector was set by agreement with VASP, so a repeat in VASP isn't wholly independent.", "caveats": ["The learned potential treated Pr as La. DFT has Pr with its 4f shell in the core, so the edges leave out any 4f levels.", "By our own rule, a cell is partly crystallised if its cations' strongest Bragg peak is over half a perfect crystal's. Glassy ones have 0.15 to 0.4 of it, and some lie between.", "The hybrid's gaps of these glasses can miss those of real films by about 2 eV either way. Silica's is 9.9 eV against a measured 8.9 (Afanas'ev and Stesmans, 2000), and MgO's barriers on GaN are 2.3 eV for holes and 0.1 for electrons, against a measured 1.2 and 2.8 (Supardan and colleagues, 2019)."], "against_photoemission": "This very pair wasn't compared. In the check's Al₂O₃ on 4H-SiC, the insulator's conduction edge over the channel's valence edge is 0.82 eV below one group's measured value, and the barrier for holes is 0.71 eV above one group's measured value. This design may miss by another amount.", "quench_ps": 13.8, "partly_crystallised": false, "strongest_bragg_peak_of_the_cations": 0.212, "barriers_ev": {"electrons": 0.449, "holes": 2.589}, "r2scan_gap_at_one_k_point_ev": 2.162, "largest_force_left_ev_angstrom": 0.109, "structure_from_learned_potential": {"lattice_angstrom": [[9.228, 5.328, 0.0], [-9.228, 5.328, 0.0], [0.0, 0.0, 45.532]], "sites_fractional": [["Si", 0.9973, 0.5003, 0.602], ["Si", 0.174, 0.8382, 0.6019], ["Si", 0.998, 0.9963, 0.6039], ["Si", 0.1614, 0.3342, 0.6022], ["Si", 0.3311, 0.6641, 0.6037], ["Si", 0.3352, 0.1754, 0.6036], ["Si", 0.5006, 0.5005, 0.6006], ["Si", 0.6622, 0.8274, 0.6016], ["Si", 0.505, 0.0003, 0.6035], ["Si", 0.6661, 0.3313, 0.6022], ["Si", 0.8278, 0.6641, 0.6005], ["Si", 0.8326, 0.1635, 0.5998], ["C", 0.1663, 0.6663, 0.5889], ["C", 0.3389, 0.0075, 0.5895], ["C", 0.1643, 0.1666, 0.5896], ["C", 0.3316, 0.4987, 0.5885], ["C", 0.497, 0.8309, 0.5889], ["C", 0.5014, 0.3343, 0.5882], ["C", 0.6645, 0.6658, 0.5866], ["C", 0.8314, 0.9952, 0.5885], ["C", 0.6663, 0.1657, 0.5876], ["C", 0.8313, 0.499, 0.5879], ["C", 0.0008, 0.8317, 0.589], ["C", 0.9977, 0.3342, 0.5874], ["Si", 0.1666, 0.6664, 0.547], ["Si", 0.3348, 0.002, 0.5473], ["Si", 0.1662, 0.1665, 0.5473], ["Si", 0.3328, 0.4999, 0.5468], ["Si", 0.4991, 0.8328, 0.547], ["Si", 0.5001, 0.333, 0.5466], ["Si", 0.6662, 0.6666, 0.5458], ["Si", 0.8331, 0.9988, 0.5467], ["Si", 0.666, 0.1663, 0.5464], ["Si", 0.833, 0.4996, 0.5465], ["Si", 0.0003, 0.8333, 0.547], ["Si", 0.9998, 0.3338, 0.5462], ["C", 0.1667, 0.5, 0.5329], ["C", 0.3333, 0.8333, 0.5329], ["C", 0.1667, 1.0, 0.5329], ["C", 0.3333, 0.3333, 0.5329], ["C", 0.5, 0.6667, 0.5329], ["C", 0.5, 0.1667, 0.5329], ["C", 0.6667, 0.5, 0.5329], ["C", 0.8333, 0.8333, 0.5329], ["C", 0.6667, 1.0, 0.5329], ["C", 0.8333, 0.3333, 0.5329], ["C", 0.0, 0.6667, 0.5329], ["C", 0.0, 0.1667, 0.5329], ["Si", 0.1667, 0.5, 0.4913], ["Si", 0.3333, 0.8333, 0.4913], ["Si", 0.1667, 1.0, 0.4913], ["Si", 0.3333, 0.3333, 0.4913], ["Si", 0.5, 0.6667, 0.4913], ["Si", 0.5, 0.1667, 0.4913], ["Si", 0.6667, 0.5, 0.4913], ["Si", 0.8333, 0.8333, 0.4913], ["Si", 0.6667, 1.0, 0.4913], ["Si", 0.8333, 0.3333, 0.4913], ["Si", 0.0, 0.6667, 0.4913], ["Si", 0.0, 0.1667, 0.4913], ["C", 0.1667, 0.6667, 0.4774], ["C", 0.3333, 0.0, 0.4774], ["C", 0.1667, 0.1667, 0.4774], ["C", 0.3333, 0.5, 0.4774], ["C", 0.5, 0.8333, 0.4774], ["C", 0.5, 0.3333, 0.4774], ["C", 0.6667, 0.6667, 0.4774], ["C", 0.8333, 0.0, 0.4774], ["C", 0.6667, 0.1667, 0.4774], ["C", 0.8333, 0.5, 0.4774], ["C", 0.0, 0.8333, 0.4774], ["C", 0.0, 0.3333, 0.4774], ["Si", 0.1667, 0.6667, 0.436], ["Si", 0.3333, 0.0, 0.436], ["Si", 0.1667, 0.1667, 0.436], ["Si", 0.3333, 0.5, 0.436], ["Si", 0.5, 0.8333, 0.436], ["Si", 0.5, 0.3333, 0.436], ["Si", 0.6667, 0.6667, 0.436], ["Si", 0.8333, 0.0, 0.436], ["Si", 0.6667, 0.1667, 0.436], ["Si", 0.8333, 0.5, 0.436], ["Si", 0.0, 0.8333, 0.436], ["Si", 0.0, 0.3333, 0.436], ["C", 1.0, 0.5, 0.4223], ["C", 0.1667, 0.8333, 0.4223], ["C", 0.0, 0.0, 0.4223], ["C", 0.1667, 0.3333, 0.4223], ["C", 0.3333, 0.6667, 0.4223], ["C", 0.3333, 0.1667, 0.4223], ["C", 0.5, 0.5, 0.4223], ["C", 0.6667, 0.8333, 0.4223], ["C", 0.5, 1.0, 0.4223], ["C", 0.6667, 0.3333, 0.4223], ["C", 0.8333, 0.6667, 0.4223], ["C", 0.8333, 0.1667, 0.4223], ["Si", 1.0, 0.5, 0.3807], ["Si", 0.1667, 0.8333, 0.3807], ["Si", 0.0, 0.0, 0.3807], ["Si", 0.1667, 0.3333, 0.3807], ["Si", 0.3333, 0.6667, 0.3807], ["Si", 0.3333, 0.1667, 0.3807], ["Si", 0.5, 0.5, 0.3807], ["Si", 0.6667, 0.8333, 0.3807], ["Si", 0.5, 1.0, 0.3807], ["Si", 0.6667, 0.3333, 0.3807], ["Si", 0.8333, 0.6667, 0.3807], ["Si", 0.8333, 0.1667, 0.3807], ["C", 0.1667, 0.6667, 0.3668], ["C", 0.3333, 0.0, 0.3668], ["C", 0.1667, 0.1667, 0.3668], ["C", 0.3333, 0.5, 0.3668], ["C", 0.5, 0.8333, 0.3668], ["C", 0.5, 0.3333, 0.3668], ["C", 0.6667, 0.6667, 0.3668], ["C", 0.8333, 0.0, 0.3668], ["C", 0.6667, 0.1667, 0.3668], ["C", 0.8333, 0.5, 0.3668], ["C", 0.0, 0.8333, 0.3668], ["C", 0.0, 0.3333, 0.3668], ["H", 0.1667, 0.6667, 0.3433], ["H", 0.3333, 0.0, 0.3433], ["H", 0.1667, 0.1667, 0.3433], ["H", 0.3333, 0.5, 0.3433], ["H", 0.5, 0.8333, 0.3433], ["H", 0.5, 0.3333, 0.3433], ["H", 0.6667, 0.6667, 0.3433], ["H", 0.8333, 0.0, 0.3433], ["H", 0.6667, 0.1667, 0.3433], ["H", 0.8333, 0.5, 0.3433], ["H", 0.0, 0.8333, 0.3433], ["H", 0.0, 0.3333, 0.3433], ["Si", 0.0024, 0.5046, 0.0007], ["Si", 0.1695, 0.8389, 0.0014], ["Si", 0.9987, 0.0033, 0.0004], ["Si", 0.175, 0.3413, 0.998], ["Si", 0.3318, 0.6709, 0.001], ["Si", 0.33, 0.1658, 0.9982], ["Si", 0.5019, 0.5046, 0.0009], ["Si", 0.6681, 0.838, 0.0029], ["Si", 0.4998, 0.0042, 0.0006], ["Si", 0.6718, 0.3364, 0.9991], ["Si", 0.8322, 0.6678, 0.0002], ["Si", 0.8344, 0.1673, 0.0005], ["C", 0.1669, 0.6702, 0.0144], ["C", 0.3345, 0.005, 0.0143], ["C", 0.168, 0.1711, 0.0129], ["C", 0.3367, 0.5058, 0.0141], ["C", 0.4989, 0.8364, 0.0142], ["C", 0.5014, 0.3346, 0.0116], ["C", 0.6675, 0.6689, 0.0148], ["C", 0.8342, 0.0038, 0.015], ["C", 0.6686, 0.1702, 0.0138], ["C", 0.8343, 0.5023, 0.0138], ["C", 0.9997, 0.8353, 0.0136], ["C", 0.0037, 0.3362, 0.0128], ["Si", 0.1666, 0.667, 0.0557], ["Si", 0.3335, 0.0013, 0.0555], ["Si", 0.1671, 0.1677, 0.0547], ["Si", 0.3337, 0.5009, 0.0554], ["Si", 0.4994, 0.8337, 0.0557], ["Si", 0.5002, 0.333, 0.0546], ["Si", 0.6667, 0.6667, 0.0559], ["Si", 0.8338, 0.0012, 0.0559], ["Si", 0.667, 0.1676, 0.0553], ["Si", 0.8332, 0.5001, 0.0554], ["Si", 0.9998, 0.8336, 0.0552], ["Si", 0.0009, 0.3335, 0.0548], ["C", 0.1667, 0.5, 0.069], ["C", 0.3333, 0.8333, 0.069], ["C", 0.1667, 1.0, 0.069], ["C", 0.3333, 0.3333, 0.069], ["C", 0.5, 0.6667, 0.069], ["C", 0.5, 0.1667, 0.069], ["C", 0.6667, 0.5, 0.069], ["C", 0.8333, 0.8333, 0.069], ["C", 0.6667, 1.0, 0.069], ["C", 0.8333, 0.3333, 0.069], ["C", 0.0, 0.6667, 0.069], ["C", 0.0, 0.1667, 0.069], ["Si", 0.1667, 0.5, 0.1106], ["Si", 0.3333, 0.8333, 0.1106], ["Si", 0.1667, 1.0, 0.1106], ["Si", 0.3333, 0.3333, 0.1106], ["Si", 0.5, 0.6667, 0.1106], ["Si", 0.5, 0.1667, 0.1106], ["Si", 0.6667, 0.5, 0.1106], ["Si", 0.8333, 0.8333, 0.1106], ["Si", 0.6667, 1.0, 0.1106], ["Si", 0.8333, 0.3333, 0.1106], ["Si", 0.0, 0.6667, 0.1106], ["Si", 0.0, 0.1667, 0.1106], ["C", 0.1667, 0.6667, 0.1244], ["C", 0.3333, 0.0, 0.1244], ["C", 0.1667, 0.1667, 0.1244], ["C", 0.3333, 0.5, 0.1244], ["C", 0.5, 0.8333, 0.1244], ["C", 0.5, 0.3333, 0.1244], ["C", 0.6667, 0.6667, 0.1244], ["C", 0.8333, 0.0, 0.1244], ["C", 0.6667, 0.1667, 0.1244], ["C", 0.8333, 0.5, 0.1244], ["C", 0.0, 0.8333, 0.1244], ["C", 0.0, 0.3333, 0.1244], ["Si", 0.1667, 0.6667, 0.1659], ["Si", 0.3333, 0.0, 0.1659], ["Si", 0.1667, 0.1667, 0.1659], ["Si", 0.3333, 0.5, 0.1659], ["Si", 0.5, 0.8333, 0.1659], ["Si", 0.5, 0.3333, 0.1659], ["Si", 0.6667, 0.6667, 0.1659], ["Si", 0.8333, 0.0, 0.1659], ["Si", 0.6667, 0.1667, 0.1659], ["Si", 0.8333, 0.5, 0.1659], ["Si", 0.0, 0.8333, 0.1659], ["Si", 0.0, 0.3333, 0.1659], ["C", 1.0, 0.5, 0.1796], ["C", 0.1667, 0.8333, 0.1796], ["C", 0.0, 0.0, 0.1796], ["C", 0.1667, 0.3333, 0.1796], ["C", 0.3333, 0.6667, 0.1796], ["C", 0.3333, 0.1667, 0.1796], ["C", 0.5, 0.5, 0.1796], ["C", 0.6667, 0.8333, 0.1796], ["C", 0.5, 1.0, 0.1796], ["C", 0.6667, 0.3333, 0.1796], ["C", 0.8333, 0.6667, 0.1796], ["C", 0.8333, 0.1667, 0.1796], ["Si", 1.0, 0.5, 0.2212], ["Si", 0.1667, 0.8333, 0.2212], ["Si", 0.0, 0.0, 0.2212], ["Si", 0.1667, 0.3333, 0.2212], ["Si", 0.3333, 0.6667, 0.2212], ["Si", 0.3333, 0.1667, 0.2212], ["Si", 0.5, 0.5, 0.2212], ["Si", 0.6667, 0.8333, 0.2212], ["Si", 0.5, 1.0, 0.2212], ["Si", 0.6667, 0.3333, 0.2212], ["Si", 0.8333, 0.6667, 0.2212], ["Si", 0.8333, 0.1667, 0.2212], ["C", 0.1667, 0.6667, 0.235], ["C", 0.3333, 0.0, 0.235], ["C", 0.1667, 0.1667, 0.235], ["C", 0.3333, 0.5, 0.235], ["C", 0.5, 0.8333, 0.235], ["C", 0.5, 0.3333, 0.235], ["C", 0.6667, 0.6667, 0.235], ["C", 0.8333, 0.0, 0.235], ["C", 0.6667, 0.1667, 0.235], ["C", 0.8333, 0.5, 0.235], ["C", 0.0, 0.8333, 0.235], ["C", 0.0, 0.3333, 0.235], ["H", 0.1667, 0.6667, 0.2585], ["H", 0.3333, 0.0, 0.2585], ["H", 0.1667, 0.1667, 0.2585], ["H", 0.3333, 0.5, 0.2585], ["H", 0.5, 0.8333, 0.2585], ["H", 0.5, 0.3333, 0.2585], ["H", 0.6667, 0.6667, 0.2585], ["H", 0.8333, 0.0, 0.2585], ["H", 0.6667, 0.1667, 0.2585], ["H", 0.8333, 0.5, 0.2585], ["H", 0.0, 0.8333, 0.2585], ["H", 0.0, 0.3333, 0.2585], ["O", 0.5315, 0.677, 0.9237], ["Al", 0.3533, 0.5341, 0.9444], ["Pr", 0.2875, 0.932, 0.8089], ["O", 0.5234, 0.9987, 0.6394], ["Pr", 0.6354, 0.4993, 0.8347], ["O", 0.7486, 0.7749, 0.8569], ["O", 0.5072, 0.5207, 0.9638], ["Al", 0.7889, 0.1136, 0.7764], ["O", 0.653, 0.8053, 0.6377], ["O", 0.2384, 0.8096, 0.7046], ["O", 0.1241, 0.2033, 0.7281], ["O", 0.6048, 0.5203, 0.6872], ["Al", 0.7743, 0.3038, 0.8239], ["Pr", 0.901, 0.4075, 0.7251], ["Pr", 0.0605, 0.3402, 0.8841], ["O", 0.7564, 0.7826, 0.6893], ["O", 0.7575, 0.4252, 0.7997], ["Al", 0.0665, 0.1779, 0.7647], ["O", 0.1101, 0.615, 0.7492], ["O", 0.9802, 0.4874, 0.6386], ["O", 0.8732, 0.765, 0.8073], ["O", 0.9891, 0.0018, 0.9652], ["Al", 0.6292, 0.3733, 0.7704], ["Pr", 0.0742, 0.9588, 0.9264], ["O", 0.7377, 0.1327, 0.8121], ["O", 0.6113, 0.5061, 0.8884], ["O", 0.8518, 0.7812, 0.7446], ["Al", 0.8304, 0.321, 0.6515], ["O", 0.6758, 0.3251, 0.6384], ["O", 0.4764, 0.3306, 0.793], ["O", 0.8924, 0.6096, 0.7092], ["Al", 0.8583, 0.3346, 0.9496], ["O", 0.8904, 0.0212, 0.7782], ["O", 0.2265, 0.3549, 0.7796], ["O", 0.9542, 0.4045, 0.8377], ["Pr", 0.109, 0.8717, 0.7396], ["O", 0.2635, 0.5016, 0.91], ["O", 0.643, 0.2874, 0.8503], ["O", 0.4904, 0.7067, 0.8693], ["O", 0.3602, 0.9817, 0.7597], ["Al", 0.5114, 0.129, 0.8693], ["O", 0.1727, 0.0908, 0.7822], ["O", 0.1724, 0.5977, 0.8677], ["O", 0.3227, 0.4236, 0.6803], ["O", 0.9953, 0.5012, 0.9645], ["O", 0.9486, 0.274, 0.7652], ["Al", 0.2215, 0.7466, 0.9401], ["Al", 0.9209, 0.8038, 0.8436], ["O", 0.3171, 0.6674, 0.9638], ["Al", 0.3312, 0.6648, 0.8886], ["O", 0.694, 0.3389, 0.9618], ["Al", 0.2275, 0.4988, 0.662], ["Al", 0.0365, 0.5945, 0.8456], ["O", 0.8281, 0.2573, 0.6867], ["O", 0.1965, 0.8508, 0.6373], ["O", 0.5158, 0.508, 0.6367], ["Pr", 0.3811, 0.4075, 0.7293], ["Pr", 0.6033, 0.9569, 0.9289], ["O", 0.1067, 0.1517, 0.8929], ["Al", 0.6654, 0.6625, 0.6584], ["Al", 0.7445, 0.6412, 0.7169], ["O", 0.6258, 0.7537, 0.7867], ["Al", 0.4544, 0.3729, 0.6663], ["O", 0.828, 0.1701, 0.964], ["Al", 0.2394, 0.6625, 0.7198], ["Al", 0.2035, 0.1271, 0.864], ["O", 0.8928, 0.3601, 0.9124], ["Al", 0.5288, 0.0595, 0.7419], ["Pr", 0.368, 0.0225, 0.6744], ["O", 0.2099, 0.3718, 0.9629], ["O", 0.809, 0.6595, 0.9643], ["Pr", 0.0032, 0.7447, 0.6678], ["O", 0.1472, 0.5185, 0.6948], ["O", 0.5825, 0.1402, 0.9049], ["O", 0.8055, 0.6576, 0.6364], ["O", 0.5434, 0.0215, 0.7051], ["O", 0.0941, 0.9477, 0.8514], ["O", 0.1162, 0.9606, 0.6945], ["Al", 0.2904, 0.2564, 0.7998], ["O", 0.3936, 0.7718, 0.7979], ["O", 0.6327, 0.4987, 0.745], ["Pr", 0.1173, 0.1601, 0.6776], ["O", 0.3233, 0.1581, 0.9621], ["O", 0.8327, 0.1683, 0.6358], ["O", 0.1808, 0.8436, 0.9657], ["O", 0.7947, 0.7706, 0.915], ["Pr", 0.1618, 0.533, 0.7895], ["Pr", 0.5998, 0.8742, 0.8311], ["O", 0.653, 0.2407, 0.7522], ["O", 0.147, 0.3432, 0.638], ["O", 0.6734, 0.8397, 0.9671], ["O", 0.9047, 0.6355, 0.8587], ["O", 0.3883, 0.6649, 0.7397], ["O", 0.3599, 0.8042, 0.9133], ["O", 0.3474, 0.2072, 0.6399], ["O", 0.4594, 0.9792, 0.8466], ["O", 0.3208, 0.6499, 0.6395], ["O", 0.9951, 0.9892, 0.6395], ["Al", 0.6328, 0.6861, 0.8894], ["O", 0.4996, 0.0045, 0.965], ["Pr", 0.8579, 0.5711, 0.9104], ["Pr", 0.4851, 0.2709, 0.9261], ["Al", 0.5023, 0.7867, 0.7668], ["O", 0.3926, 0.2387, 0.6958], ["O", 0.6223, 0.9765, 0.7595], ["O", 0.1153, 0.6979, 0.8148], ["Pr", 0.6938, 0.9864, 0.6741], ["Al", 0.8129, 0.8261, 0.7782], ["Al", 0.6784, 0.6993, 0.9476], ["O", 0.2672, 0.2642, 0.8376], ["O", 0.3592, 0.1429, 0.8819], ["O", 0.0815, 0.7364, 0.9168]]}, "structure_after_r2scan": {"lattice_angstrom": [[9.228, 5.328, 0.0], [-9.228, 5.328, 0.0], [0.0, 0.0, 45.532]], "sites_fractional": [["Si", 0.9959, 0.4952, 0.601], ["Si", 0.1721, 0.8372, 0.6018], ["Si", 0.9956, 0.9978, 0.6031], ["Si", 0.1622, 0.3314, 0.6015], ["Si", 0.3307, 0.6621, 0.6033], ["Si", 0.3347, 0.1718, 0.6031], ["Si", 0.502, 0.4991, 0.6008], ["Si", 0.6628, 0.8252, 0.6015], ["Si", 0.5046, 0.9977, 0.603], ["Si", 0.6663, 0.3299, 0.6022], ["Si", 0.8328, 0.6655, 0.6025], ["Si", 0.8312, 0.1605, 0.5994], ["C", 0.1651, 0.6643, 0.5889], ["C", 0.3385, 0.0048, 0.5892], ["C", 0.1651, 0.1652, 0.589], ["C", 0.3328, 0.4975, 0.5885], ["C", 0.4971, 0.8286, 0.5888], ["C", 0.5012, 0.3325, 0.5883], ["C", 0.6674, 0.664, 0.5873], ["C", 0.8292, 0.9936, 0.5876], ["C", 0.6659, 0.1645, 0.5874], ["C", 0.8316, 0.4988, 0.5883], ["C", 0.0008, 0.8326, 0.5891], ["C", 0.9978, 0.3308, 0.587], ["Si", 0.1663, 0.666, 0.547], ["Si", 0.3348, 0.0016, 0.5472], ["Si", 0.1664, 0.1661, 0.5471], ["Si", 0.3333, 0.4997, 0.5468], ["Si", 0.4992, 0.8323, 0.547], ["Si", 0.5003, 0.3328, 0.5467], ["Si", 0.6671, 0.6663, 0.5463], ["Si", 0.8324, 0.9984, 0.5465], ["Si", 0.6659, 0.1662, 0.5464], ["Si", 0.8328, 0.4999, 0.5467], ["Si", 0.9999, 0.8331, 0.5472], ["Si", 0.9997, 0.3331, 0.5461], ["C", 0.1667, 0.5, 0.5329], ["C", 0.3333, 0.8333, 0.5329], ["C", 0.1667, 1.0, 0.5329], ["C", 0.3333, 0.3333, 0.5329], ["C", 0.5, 0.6667, 0.5329], ["C", 0.5, 0.1667, 0.5329], ["C", 0.6667, 0.5, 0.5329], ["C", 0.8333, 0.8333, 0.5329], ["C", 0.6667, 1.0, 0.5329], ["C", 0.8333, 0.3333, 0.5329], ["C", 0.0, 0.6667, 0.5329], ["C", 0.0, 0.1667, 0.5329], ["Si", 0.1667, 0.5, 0.4913], ["Si", 0.3333, 0.8333, 0.4913], ["Si", 0.1667, 1.0, 0.4913], ["Si", 0.3333, 0.3333, 0.4913], ["Si", 0.5, 0.6667, 0.4913], ["Si", 0.5, 0.1667, 0.4913], ["Si", 0.6667, 0.5, 0.4913], ["Si", 0.8333, 0.8333, 0.4913], ["Si", 0.6667, 1.0, 0.4913], ["Si", 0.8333, 0.3333, 0.4913], ["Si", 0.0, 0.6667, 0.4913], ["Si", 0.0, 0.1667, 0.4913], ["C", 0.1667, 0.6667, 0.4774], ["C", 0.3333, 0.0, 0.4774], ["C", 0.1667, 0.1667, 0.4774], ["C", 0.3333, 0.5, 0.4774], ["C", 0.5, 0.8333, 0.4774], ["C", 0.5, 0.3333, 0.4774], ["C", 0.6667, 0.6667, 0.4774], ["C", 0.8333, 0.0, 0.4774], ["C", 0.6667, 0.1667, 0.4774], ["C", 0.8333, 0.5, 0.4774], ["C", 0.0, 0.8333, 0.4774], ["C", 0.0, 0.3333, 0.4774], ["Si", 0.1667, 0.6667, 0.436], ["Si", 0.3333, 0.0, 0.436], ["Si", 0.1667, 0.1667, 0.436], ["Si", 0.3333, 0.5, 0.436], ["Si", 0.5, 0.8333, 0.436], ["Si", 0.5, 0.3333, 0.436], ["Si", 0.6667, 0.6667, 0.436], ["Si", 0.8333, 0.0, 0.436], ["Si", 0.6667, 0.1667, 0.436], ["Si", 0.8333, 0.5, 0.436], ["Si", 0.0, 0.8333, 0.436], ["Si", 0.0, 0.3333, 0.436], ["C", 1.0, 0.5, 0.4223], ["C", 0.1667, 0.8333, 0.4223], ["C", 0.0, 0.0, 0.4223], ["C", 0.1667, 0.3333, 0.4223], ["C", 0.3333, 0.6667, 0.4223], ["C", 0.3333, 0.1667, 0.4223], ["C", 0.5, 0.5, 0.4223], ["C", 0.6667, 0.8333, 0.4223], ["C", 0.5, 1.0, 0.4223], ["C", 0.6667, 0.3333, 0.4223], ["C", 0.8333, 0.6667, 0.4223], ["C", 0.8333, 0.1667, 0.4223], ["Si", 1.0, 0.5, 0.3807], ["Si", 0.1667, 0.8333, 0.3807], ["Si", 0.0, 0.0, 0.3807], ["Si", 0.1667, 0.3333, 0.3807], ["Si", 0.3333, 0.6667, 0.3807], ["Si", 0.3333, 0.1667, 0.3807], ["Si", 0.5, 0.5, 0.3807], ["Si", 0.6667, 0.8333, 0.3807], ["Si", 0.5, 1.0, 0.3807], ["Si", 0.6667, 0.3333, 0.3807], ["Si", 0.8333, 0.6667, 0.3807], ["Si", 0.8333, 0.1667, 0.3807], ["C", 0.1667, 0.6667, 0.3668], ["C", 0.3333, 0.0, 0.3668], ["C", 0.1667, 0.1667, 0.3668], ["C", 0.3333, 0.5, 0.3668], ["C", 0.5, 0.8333, 0.3668], ["C", 0.5, 0.3333, 0.3668], ["C", 0.6667, 0.6667, 0.3668], ["C", 0.8333, 0.0, 0.3668], ["C", 0.6667, 0.1667, 0.3668], ["C", 0.8333, 0.5, 0.3668], ["C", 0.0, 0.8333, 0.3668], ["C", 0.0, 0.3333, 0.3668], ["H", 0.1667, 0.6667, 0.3433], ["H", 0.3333, 0.0, 0.3433], ["H", 0.1667, 0.1667, 0.3433], ["H", 0.3333, 0.5, 0.3433], ["H", 0.5, 0.8333, 0.3433], ["H", 0.5, 0.3333, 0.3433], ["H", 0.6667, 0.6667, 0.3433], ["H", 0.8333, 0.0, 0.3433], ["H", 0.6667, 0.1667, 0.3433], ["H", 0.8333, 0.5, 0.3433], ["H", 0.0, 0.8333, 0.3433], ["H", 0.0, 0.3333, 0.3433], ["Si", 0.0018, 0.5023, 0.0001], ["Si", 0.1679, 0.8366, 0.0008], ["Si", 0.998, 0.0017, 0.0003], ["Si", 0.1727, 0.338, 0.9983], ["Si", 0.3309, 0.6682, 0.0009], ["Si", 0.3285, 0.164, 0.9977], ["Si", 0.5006, 0.5021, 0.0008], ["Si", 0.6677, 0.8362, 0.0025], ["Si", 0.4978, 0.0033, 0.0001], ["Si", 0.6715, 0.3348, 0.9984], ["Si", 0.8314, 0.666, 0.9999], ["Si", 0.8328, 0.164, 0.0003], ["C", 0.1659, 0.6681, 0.0141], ["C", 0.3325, 0.0027, 0.0141], ["C", 0.1671, 0.1691, 0.013], ["C", 0.3355, 0.5036, 0.0141], ["C", 0.4984, 0.8353, 0.0137], ["C", 0.5011, 0.3328, 0.0112], ["C", 0.6667, 0.6672, 0.0146], ["C", 0.8331, 0.0015, 0.015], ["C", 0.6674, 0.1686, 0.0135], ["C", 0.834, 0.5008, 0.0133], ["C", 0.9989, 0.8333, 0.0133], ["C", 0.002, 0.3341, 0.0127], ["Si", 0.1663, 0.6666, 0.0555], ["Si", 0.333, 0.0009, 0.0552], ["Si", 0.1669, 0.1672, 0.0547], ["Si", 0.3337, 0.5006, 0.0554], ["Si", 0.4993, 0.8335, 0.0554], ["Si", 0.5002, 0.3326, 0.0544], ["Si", 0.6667, 0.6665, 0.0557], ["Si", 0.8336, 0.0008, 0.0558], ["Si", 0.6667, 0.1673, 0.0551], ["Si", 0.8332, 0.4998, 0.0551], ["Si", 0.9997, 0.8331, 0.0551], ["Si", 0.0006, 0.3331, 0.0547], ["C", 0.1667, 0.5, 0.069], ["C", 0.3333, 0.8333, 0.069], ["C", 0.1667, 1.0, 0.069], ["C", 0.3333, 0.3333, 0.069], ["C", 0.5, 0.6667, 0.069], ["C", 0.5, 0.1667, 0.069], ["C", 0.6667, 0.5, 0.069], ["C", 0.8333, 0.8333, 0.069], ["C", 0.6667, 1.0, 0.069], ["C", 0.8333, 0.3333, 0.069], ["C", 0.0, 0.6667, 0.069], ["C", 0.0, 0.1667, 0.069], ["Si", 0.1667, 0.5, 0.1106], ["Si", 0.3333, 0.8333, 0.1106], ["Si", 0.1667, 1.0, 0.1106], ["Si", 0.3333, 0.3333, 0.1106], ["Si", 0.5, 0.6667, 0.1106], ["Si", 0.5, 0.1667, 0.1106], ["Si", 0.6667, 0.5, 0.1106], ["Si", 0.8333, 0.8333, 0.1106], ["Si", 0.6667, 1.0, 0.1106], ["Si", 0.8333, 0.3333, 0.1106], ["Si", 0.0, 0.6667, 0.1106], ["Si", 0.0, 0.1667, 0.1106], ["C", 0.1667, 0.6667, 0.1244], ["C", 0.3333, 0.0, 0.1244], ["C", 0.1667, 0.1667, 0.1244], ["C", 0.3333, 0.5, 0.1244], ["C", 0.5, 0.8333, 0.1244], ["C", 0.5, 0.3333, 0.1244], ["C", 0.6667, 0.6667, 0.1244], ["C", 0.8333, 0.0, 0.1244], ["C", 0.6667, 0.1667, 0.1244], ["C", 0.8333, 0.5, 0.1244], ["C", 0.0, 0.8333, 0.1244], ["C", 0.0, 0.3333, 0.1244], ["Si", 0.1667, 0.6667, 0.1659], ["Si", 0.3333, 0.0, 0.1659], ["Si", 0.1667, 0.1667, 0.1659], ["Si", 0.3333, 0.5, 0.1659], ["Si", 0.5, 0.8333, 0.1659], ["Si", 0.5, 0.3333, 0.1659], ["Si", 0.6667, 0.6667, 0.1659], ["Si", 0.8333, 0.0, 0.1659], ["Si", 0.6667, 0.1667, 0.1659], ["Si", 0.8333, 0.5, 0.1659], ["Si", 0.0, 0.8333, 0.1659], ["Si", 0.0, 0.3333, 0.1659], ["C", 1.0, 0.5, 0.1796], ["C", 0.1667, 0.8333, 0.1796], ["C", 0.0, 0.0, 0.1796], ["C", 0.1667, 0.3333, 0.1796], ["C", 0.3333, 0.6667, 0.1796], ["C", 0.3333, 0.1667, 0.1796], ["C", 0.5, 0.5, 0.1796], ["C", 0.6667, 0.8333, 0.1796], ["C", 0.5, 1.0, 0.1796], ["C", 0.6667, 0.3333, 0.1796], ["C", 0.8333, 0.6667, 0.1796], ["C", 0.8333, 0.1667, 0.1796], ["Si", 1.0, 0.5, 0.2212], ["Si", 0.1667, 0.8333, 0.2212], ["Si", 0.0, 0.0, 0.2212], ["Si", 0.1667, 0.3333, 0.2212], ["Si", 0.3333, 0.6667, 0.2212], ["Si", 0.3333, 0.1667, 0.2212], ["Si", 0.5, 0.5, 0.2212], ["Si", 0.6667, 0.8333, 0.2212], ["Si", 0.5, 1.0, 0.2212], ["Si", 0.6667, 0.3333, 0.2212], ["Si", 0.8333, 0.6667, 0.2212], ["Si", 0.8333, 0.1667, 0.2212], ["C", 0.1667, 0.6667, 0.235], ["C", 0.3333, 0.0, 0.235], ["C", 0.1667, 0.1667, 0.235], ["C", 0.3333, 0.5, 0.235], ["C", 0.5, 0.8333, 0.235], ["C", 0.5, 0.3333, 0.235], ["C", 0.6667, 0.6667, 0.235], ["C", 0.8333, 0.0, 0.235], ["C", 0.6667, 0.1667, 0.235], ["C", 0.8333, 0.5, 0.235], ["C", 0.0, 0.8333, 0.235], ["C", 0.0, 0.3333, 0.235], ["H", 0.1667, 0.6667, 0.2585], ["H", 0.3333, 0.0, 0.2585], ["H", 0.1667, 0.1667, 0.2585], ["H", 0.3333, 0.5, 0.2585], ["H", 0.5, 0.8333, 0.2585], ["H", 0.5, 0.3333, 0.2585], ["H", 0.6667, 0.6667, 0.2585], ["H", 0.8333, 0.0, 0.2585], ["H", 0.6667, 0.1667, 0.2585], ["H", 0.8333, 0.5, 0.2585], ["H", 0.0, 0.8333, 0.2585], ["H", 0.0, 0.3333, 0.2585], ["O", 0.5275, 0.6701, 0.923], ["Al", 0.348, 0.5234, 0.9446], ["Pr", 0.269, 0.9064, 0.8073], ["O", 0.5213, 0.9945, 0.6389], ["Pr", 0.6455, 0.488, 0.8349], ["O", 0.7416, 0.7567, 0.8565], ["O", 0.5049, 0.5183, 0.9638], ["Al", 0.7854, 0.0797, 0.7773], ["O", 0.6556, 0.8008, 0.6375], ["O", 0.2325, 0.7955, 0.7066], ["O", 0.1185, 0.1446, 0.7292], ["O", 0.603, 0.5114, 0.6874], ["Al", 0.77, 0.279, 0.8235], ["Pr", 0.8718, 0.3804, 0.7276], ["Pr", 0.0573, 0.3248, 0.8836], ["O", 0.7341, 0.7748, 0.6918], ["O", 0.7543, 0.399, 0.7986], ["Al", 0.0606, 0.152, 0.7651], ["O", 0.0947, 0.5654, 0.748], ["O", 0.977, 0.4751, 0.6377], ["O", 0.8494, 0.7209, 0.8084], ["O", 0.9866, 0.9999, 0.9652], ["Al", 0.6182, 0.357, 0.7715], ["Pr", 0.0564, 0.9388, 0.9264], ["O", 0.7383, 0.1067, 0.813], ["O", 0.607, 0.4911, 0.8895], ["O", 0.8582, 0.7641, 0.7446], ["Al", 0.8262, 0.3107, 0.6519], ["O", 0.6757, 0.3224, 0.6385], ["O", 0.4727, 0.3234, 0.7957], ["O", 0.8725, 0.5788, 0.7076], ["Al", 0.8606, 0.3277, 0.9492], ["O", 0.8884, 0.9903, 0.7792], ["O", 0.2198, 0.3307, 0.7775], ["O", 0.9509, 0.3823, 0.8372], ["Pr", 0.1162, 0.9062, 0.7357], ["O", 0.2608, 0.4858, 0.9098], ["O", 0.6405, 0.2689, 0.8495], ["O", 0.4853, 0.6958, 0.8693], ["O", 0.3498, 0.9647, 0.7587], ["Al", 0.5023, 0.1106, 0.8672], ["O", 0.1736, 0.0713, 0.7846], ["O", 0.1697, 0.5769, 0.8665], ["O", 0.3196, 0.4123, 0.681], ["O", 0.997, 0.4982, 0.9635], ["O", 0.9378, 0.2378, 0.7636], ["Al", 0.2047, 0.728, 0.9401], ["Al", 0.914, 0.7826, 0.8435], ["O", 0.3151, 0.6612, 0.9636], ["Al", 0.3245, 0.6482, 0.8886], ["O", 0.6964, 0.3375, 0.9605], ["Al", 0.2322, 0.4908, 0.6612], ["Al", 0.0295, 0.5728, 0.8459], ["O", 0.831, 0.2492, 0.6869], ["O", 0.1928, 0.8502, 0.637], ["O", 0.5205, 0.5046, 0.6371], ["Pr", 0.3803, 0.3897, 0.7291], ["Pr", 0.5814, 0.933, 0.93], ["O", 0.0876, 0.1227, 0.8918], ["Al", 0.6745, 0.6619, 0.6591], ["Al", 0.7409, 0.6297, 0.7166], ["O", 0.6199, 0.7341, 0.7856], ["Al", 0.4584, 0.3668, 0.6662], ["O", 0.8263, 0.1642, 0.9639], ["Al", 0.2294, 0.6421, 0.7203], ["Al", 0.1913, 0.1075, 0.8632], ["O", 0.8905, 0.3524, 0.9118], ["Al", 0.52, 0.0394, 0.7418], ["Pr", 0.3659, 0.0094, 0.6736], ["O", 0.2051, 0.3665, 0.9633], ["O", 0.807, 0.6549, 0.9638], ["Pr", 0.0334, 0.6845, 0.6697], ["O", 0.142, 0.5222, 0.6906], ["O", 0.5746, 0.1133, 0.9022], ["O", 0.8241, 0.6635, 0.639], ["O", 0.5388, 0.0043, 0.7051], ["O", 0.0893, 0.9293, 0.8485], ["O", 0.1152, 0.937, 0.6875], ["Al", 0.2843, 0.2426, 0.8012], ["O", 0.3805, 0.7415, 0.7961], ["O", 0.6241, 0.4857, 0.7462], ["Pr", 0.1245, 0.1466, 0.6748], ["O", 0.322, 0.1563, 0.9617], ["O", 0.8272, 0.1616, 0.6353], ["O", 0.1749, 0.836, 0.9649], ["O", 0.79, 0.7603, 0.9147], ["Pr", 0.1525, 0.5084, 0.7899], ["Pr", 0.5816, 0.8493, 0.8293], ["O", 0.6324, 0.2245, 0.751], ["O", 0.1507, 0.3376, 0.6374], ["O", 0.6717, 0.8344, 0.9666], ["O", 0.8984, 0.6144, 0.8596], ["O", 0.382, 0.6412, 0.7381], ["O", 0.3425, 0.7839, 0.9131], ["O", 0.3455, 0.1993, 0.6398], ["O", 0.4479, 0.9644, 0.8433], ["O", 0.3185, 0.6452, 0.6392], ["O", 0.9834, 0.0034, 0.6382], ["Al", 0.6272, 0.6724, 0.8891], ["O", 0.4937, 0.0082, 0.9646], ["Pr", 0.8452, 0.5545, 0.9119], ["Pr", 0.4842, 0.2468, 0.9254], ["Al", 0.4947, 0.7626, 0.7654], ["O", 0.3933, 0.2269, 0.6952], ["O", 0.6134, 0.957, 0.7603], ["O", 0.1014, 0.6718, 0.8144], ["Pr", 0.6947, 0.9771, 0.6733], ["Al", 0.8058, 0.7939, 0.7784], ["Al", 0.6732, 0.6913, 0.9475], ["O", 0.2419, 0.2492, 0.838], ["O", 0.3539, 0.1313, 0.8801], ["O", 0.0708, 0.7251, 0.9161]]}, "definitions": "The barrier for holes is the channel's valence edge less the insulator's, and that for electrons is the insulator's conduction edge less the channel's. By our own rule, the glass's valence edge passes over one filled level for every 20 anions, which in oxides usually puts it 0.2 to 0.7 eV under the highest, and with nitrogen can put it further. Its conduction edge passes over up to as many empty levels that are spread over fewer than ten atoms.", "run_times": ["r²SCAN and HSE06 on the channel's crystal in our DFT code (8 atoms): 8 s on 16 vCPUs (Intel Xeon).", "melt, quench and vibrations of the glass with PET-MAD, 6 runs (105 atoms): 2,130 to 2,552 s each on 4 vCPUs (AMD EPYC).", "r²SCAN relaxation of the glass in our DFT code, 6 runs (105 atoms): 150 to 435 s each on 16 vCPUs (AMD EPYC, Intel Xeon).", "levels of the glass in our DFT code, once with HSE06 and twice with dielectric-dependent PBE0, 6 runs (105 atoms): 235 to 330 s each on 16 vCPUs (AMD EPYC).", "melt and quench of the insulator on the channel with PET-MAD, 10 runs (280 atoms): 670 to 3,869 s each on 16 vCPUs (AMD EPYC, Intel Xeon).", "r²SCAN relaxation of the stack in our DFT code, 10 runs (376 atoms): 255 to 521 s each on 16 vCPUs (AMD EPYC, Intel Xeon)."]}